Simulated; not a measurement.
{"material": "amorphous Si₇₇Zr₂₃ oxide", "family": "silicate glasses and oxynitrides", "design": {"base": "Si", "second": "Zr", "second_percent": 23, "third": null, "third_percent": 0, "fourth": null, "fourth_percent": 0, "nitrogen": 0}, "nominal_atomic_percent": {"O": 66.67, "Si": 25.67, "Zr": 7.67}, "method": "One cell of this glass, which learned potentials quenched from the melt and DFT then relaxed. One cell's values scatter about the glass's. Springs kept the hot anions from pairing. So fast a quench leaves more disorder than a real glass has, and the composition may really crystallise or unmix. VASP then calculated the cells in r²SCAN+rVV10 at one k-point, without spin. A cell counts as relaxed if no force is over 0.15 eV/Å. A learned potential proposes how the ions follow a strain or a field, and directions in which it slides are pinned. That can leave one cell's modulus a fifth too high. The moduli are Voigt's averages, an upper bound. Neighbours are counted within 1.32 times the cation's usual distance to its three nearest anions, and their means are over the cations. The mean bond length averages each kind of bond's median. The formation energy is from the elements' crystals and molecules, whose runs had their own cutoff and k-meshes, with no correction. The electrons' responses are plain r²SCAN's. The spectrum is of independent electrons on a finer mesh, with the empty bands raised by HSE06's shift. Tauc's line is fitted where α is 30,000 to 200,000 per cm, and no gap is given where it ends well below the cells' lowest transitions. The index is at 633 nm, from ε∞ in a finite field, with that spectrum's dispersion.", "check_against_measurements": {"summary": "Against measurements on dense films and bulk glasses of oxides and oxynitrides, this method's mean error, and its root-mean-square error in a change, were: density 1% low and 5% (45 cases); Young's modulus 18% low and 21% (29 cases); index 1% high and 3% (34 cases); dielectric constant κ 3% low and 37% (76 cases); Tauc gap 13% low and 23% (31 cases, and 1 with no value). Over amorphous materials of all sorts, they were 1% high and 2% for 50 bond lengths, and 1% high and 13% for 53 coordination numbers. No formation energy or thermal conductivity was compared.", "properties": {"density": {"bar": "met", "least_change_taken_as_resolved": "12%"}, "Young's modulus": {"bar": "missed, with an error in a change of 21% (23% among films), against a bar of 11% and 64% for predicting no change", "least_change_taken_as_resolved": "26%"}, "refractive index": {"bar": "missed, with an error in a change of 4.1% among films, against a bar of 3.5% and 19% for predicting no change", "least_change_taken_as_resolved": "7%"}, "dielectric constant κ": {"bar": "missed, with an error in a change of 37% (45% among films), against a bar of 15% and 90% for predicting no change", "least_change_taken_as_resolved": "57%"}, "Tauc gap": {"bar": "missed, with an error in a change of 23%, against a bar of 9% and 39% for predicting no change", "least_change_taken_as_resolved": "26%"}, "mean bond length": {"bar": "missed, with an error in a change of 2.7% among films, against a bar of 2% and 22% for predicting no change", "least_change_taken_as_resolved": "4%"}, "mean coordination number": {"bar": "missed, with an error in a change of 13% (15% among films), against a bar of 10% and 69% for predicting no change", "least_change_taken_as_resolved": "17%"}}}, "atoms_in_the_cell": {"O": 68, "Si": 26, "Zr": 8}, "density_g_per_cm3": 3.064, "youngs_modulus_gpa": 79.773, "mean_coordination": 4.412, "mean_bond_length_angstrom": 1.756, "formation_energy_ev_per_atom": -3.105, "bulk_modulus_gpa": 54.262, "shear_modulus_gpa": 31.783, "failures": [], "structure_from_the_learned_potential": {"cubic_cell_side_angstrom": 11.164, "positions_angstrom": {"O": [[8.378, 8.064, 1.169], [0.761, 5.342, 3.311], [7.168, 5.067, 7.813], [1.92, 10.021, 3.187], [1.25, 6.459, 7.369], [1.596, 2.65, 0.091], [8.697, 9.082, 7.124], [10.111, 1.293, 10.075], [8.07, 5.899, 5.456], [7.284, 0.739, 4.583], [4.965, 6.231, 8.629], [7.858, 2.851, 6.098], [8.904, 0.572, 6.73], [0.519, 0.836, 1.564], [4.809, 2.521, 2.641], [3.647, 1.599, 7.314], [10.233, 3.188, 7.736], [5.549, 3.674, 0.184], [2.395, 3.826, 6.364], [10.806, 7.637, 9.79], [6.26, 8.396, 7.89], [4.818, 4.945, 6.36], [3.944, 8.776, 4.287], [3.823, 9.13, 1.489], [7.05, 7.023, 3.234], [9.436, 5.732, 3.315], [7.84, 10.12, 2.726], [5.803, 7.613, 0.866], [10.846, 3.43, 1.644], [10.592, 4.672, 5.594], [7.459, 1.412, 2.017], [7.178, 4.323, 3.48], [2.213, 5.156, 1.171], [10.492, 10.063, 5.411], [1.514, 2.78, 8.641], [2.684, 6.308, 5.327], [4.434, 8.406, 9.918], [2.166, 7.044, 10.611], [3.262, 1.865, 4.787], [3.453, 4.658, 10.114], [9.673, 0.747, 3.388], [0.21, 6.765, 1.141], [2.078, 2.627, 2.677], [1.125, 1.427, 6.371], [3.636, 4.322, 4.058], [7.527, 10.102, 9.278], [1.911, 8.757, 5.901], [10.342, 9.267, 2.525], [9.275, 10.581, 0.557], [9.929, 5.761, 8.05], [7.498, 5.561, 1.232], [5.249, 3.621, 8.638], [0.893, 4.996, 9.846], [0.103, 7.126, 5.018], [8.35, 3.258, 0.643], [10.723, 10.59, 8.033], [4.978, 10.951, 8.756], [3.935, 8.099, 7.144], [9.475, 5.548, 10.561], [6.818, 1.182, 10.197], [0.89, 9.224, 0.185], [8.302, 7.538, 9.239], [6.217, 0.908, 6.864], [5.713, 10.192, 0.033], [4.106, 10.492, 6.248], [1.524, 0.547, 9.686], [2.31, 7.424, 2.678], [3.795, 2.068, 10.089]], "Si": [[0.718, 7.68, 10.978], [0.95, 2.458, 1.553], [8.086, 0.493, 3.227], [9.611, 6.617, 9.382], [3.42, 4.901, 5.547], [4.588, 3.5, 10.097], [2.196, 5.405, 10.713], [7.127, 7.088, 1.597], [3.478, 2.808, 3.475], [6.2, 10.896, 9.816], [1.449, 7.195, 5.959], [5.584, 4.976, 7.816], [2.204, 2.021, 9.91], [10.761, 5.708, 4.387], [7.812, 5.748, 3.913], [7.73, 8.764, 8.378], [3.026, 8.876, 2.91], [8.941, 9.457, 1.745], [4.878, 8.815, 0.286], [7.567, 1.296, 6.074], [3.53, 9.034, 5.866], [9.722, 10.288, 6.801], [1.441, 6.202, 2.141], [4.745, 0.408, 7.27], [4.856, 7.814, 8.444], [2.565, 2.135, 6.227]], "Zr": [[0.6, 4.647, 7.906], [9.489, 4.861, 1.163], [6.486, 3.339, 1.884], [11.118, 1.429, 8.066], [8.732, 4.499, 6.754], [0.048, 10.588, 3.664], [8.453, 1.375, 0.059], [0.149, 10.998, 11.038]]}}, "structure_relaxed_by_dft": {"cubic_cell_side_angstrom": 11.135, "positions_angstrom": {"O": [[8.378, 8.016, 1.153], [0.784, 5.311, 3.332], [7.155, 5.105, 7.823], [1.928, 10.018, 3.174], [1.263, 6.447, 7.381], [1.625, 2.612, 0.092], [8.641, 9.059, 7.058], [10.103, 1.275, 10.038], [8.075, 5.91, 5.461], [7.253, 0.753, 4.568], [4.907, 6.203, 8.621], [7.81, 2.862, 6.112], [8.874, 0.58, 6.718], [0.508, 0.831, 1.57], [4.809, 2.525, 2.624], [3.614, 1.608, 7.318], [10.198, 3.198, 7.748], [5.573, 3.664, 0.153], [2.389, 3.843, 6.362], [10.798, 7.628, 9.774], [6.224, 8.345, 7.866], [4.817, 4.954, 6.335], [3.929, 8.748, 4.287], [3.825, 9.114, 1.495], [7.041, 7.017, 3.226], [9.417, 5.701, 3.313], [7.797, 10.08, 2.699], [5.792, 7.587, 0.855], [10.86, 3.45, 1.632], [10.572, 4.624, 5.59], [7.402, 1.401, 1.982], [7.133, 4.319, 3.505], [2.259, 5.129, 1.186], [10.449, 10.056, 5.357], [1.508, 2.744, 8.623], [2.669, 6.317, 5.319], [4.404, 8.393, 9.9], [2.19, 7.002, 10.582], [3.277, 1.886, 4.794], [3.441, 4.59, 10.073], [9.618, 0.759, 3.328], [0.223, 6.701, 1.135], [2.079, 2.611, 2.685], [1.097, 1.454, 6.341], [3.621, 4.336, 4.039], [7.491, 10.105, 9.211], [1.876, 8.757, 5.892], [10.329, 9.252, 2.503], [9.24, 10.54, 0.53], [9.925, 5.774, 8.02], [7.476, 5.521, 1.238], [5.251, 3.593, 8.586], [0.885, 4.96, 9.848], [0.078, 7.095, 5.032], [8.371, 3.245, 0.662], [10.697, 10.538, 7.981], [4.933, 10.913, 8.742], [3.888, 8.093, 7.142], [9.422, 5.548, 10.521], [6.783, 1.212, 10.15], [0.922, 9.18, 0.224], [8.295, 7.561, 9.217], [6.189, 0.901, 6.862], [5.715, 10.17, 0.035], [4.067, 10.484, 6.231], [1.531, 0.501, 9.667], [2.3, 7.41, 2.672], [3.814, 2.018, 10.058]], "Si": [[0.744, 7.642, 10.958], [0.967, 2.445, 1.549], [8.03, 0.49, 3.197], [9.592, 6.623, 9.353], [3.415, 4.913, 5.531], [4.602, 3.456, 10.051], [2.208, 5.359, 10.693], [7.113, 7.058, 1.587], [3.485, 2.812, 3.467], [6.172, 10.888, 9.784], [1.429, 7.189, 5.966], [5.57, 4.974, 7.798], [2.218, 1.973, 9.878], [10.737, 5.672, 4.39], [7.792, 5.741, 3.92], [7.692, 8.752, 8.33], [3.02, 8.86, 2.906], [8.92, 9.424, 1.73], [4.868, 8.798, 0.288], [7.53, 1.301, 6.065], [3.5, 9.024, 5.857], [9.683, 10.253, 6.751], [1.461, 6.161, 2.153], [4.711, 0.415, 7.263], [4.813, 7.79, 8.431], [2.546, 2.15, 6.217]], "Zr": [[0.618, 4.625, 7.899], [9.498, 4.868, 1.158], [6.486, 3.349, 1.874], [11.058, 1.407, 8.045], [8.711, 4.499, 6.765], [0.053, 10.611, 3.625], [8.432, 1.378, 0.037], [0.158, 10.937, 11.021]]}}, "run_times": ["melt and quench on the learned potential PET-MAD-S 1.6 (with VASP's single points, to correct its pressure), 6 runs (99 to 102 atoms): 2,822 to 5,950 s each on 4 vCPUs (AMD EPYC, Intel Xeon).", "r²SCAN+rVV10 relaxation in VASP, 6 runs (99 to 102 atoms): 249 to 680 s each on 16 vCPUs (AMD EPYC, Intel Xeon).", "r²SCAN response to a field in VASP, 4 runs (99 to 102 atoms): 1,179 to 1,832 s each on 16 vCPUs (AMD EPYC, Intel Xeon).", "r²SCAN+rVV10 force constants in VASP, 4 runs (99 to 102 atoms): 522 to 751 s each on 16 vCPUs (AMD EPYC).", "r²SCAN+rVV10 elastic constants in VASP, 6 runs (99 to 102 atoms): 928 to 1,201 s each on 16 vCPUs (AMD EPYC).", "HSE06 levels in VASP, 4 runs (99 to 102 atoms): 134 to 236 s each on 16 vCPUs (AMD EPYC, Intel Xeon).", "r²SCAN optical spectrum in VASP, 4 runs (99 to 102 atoms): 450 to 854 s each on 16 vCPUs (AMD EPYC, Intel Xeon).", "r²SCAN response to a field in VASP (again, by damped steps, as the Born charges had missed their sum rule), 2 runs (102 atoms): 1,486 to 1,832 s each on 16 vCPUs (AMD EPYC, Intel Xeon)."]}